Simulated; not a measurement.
{"formula": "SrCuInS3", "space_group": "P2_1/m", "property": "point defect", "of": {"defect": "Mg on In's site"}, "method": {"name": "HSE06 supercell at one k-point, with the atoms held where r²SCAN left them after a search in PBEsol, and corrected for its size", "program": "VASP 6.6.1, with our DFT code for the band gap and the permittivities, and pydefect 0.10.1 for the correction"}, "notes": ["Charges from +1 to −1 were calculated, in a supercell of 48 atoms whose images lie 10.2 Å apart. There, at one mean-value k-point, away from Γ, VASP relaxed eight defect structures with PBEsol, and then, with r²SCAN, the best at each charge that the defect held. A relaxation stops, often at its first step in the second functional, once it is predicted to gain under 4 meV more in the first or 8 meV in the second, and that gain is counted. One that runs out of steps may have up to 50 meV left. The size correction (after Kumagai and Oba) uses a static permittivity of 12 to 21 by axis.", "Only the nearest neighbours are listed, so longer bonds may be left out.", "The remaining notes are on the crystal's structure and ground state.", "r²SCAN puts Cu's and Ag's filled d levels too high, so such a compound's gap is typically 0.6 to 1.1 eV too narrow, and can close."], "caution": "Some of these results are doubtful; see the notes after them.", "values": {"host_band_gap_eV": 1.67, "stable_charges": [0, -1], "transition_levels": [{"charges": "0/-1", "above_valence_band_eV": null, "below_conduction_band_eV": null}]}, "structure": {"cell": {"a": 8.117, "b": 3.914, "c": 8.478, "beta": 104.28}, "sites": [["Sr", "2e", 0.1881, 0.25, 0.2435], ["Cu", "2e", 0.0696, 0.25, 0.5795], ["In", "2e", 0.667, 0.25, 0.1561], ["S", "2e", 0.1117, 0.25, 0.8631], ["S", "2e", 0.56, 0.25, 0.8422], ["S", "2e", 0.7754, 0.25, 0.4702]], "relaxed_in": "r²SCAN", "starting_structure": "a calculated one from the Open Quantum Materials Database"}, "ground_state": {"method": "r²SCAN", "program": "our DFT code", "energy_above_hull_meV_per_atom": 48, "magnetic_order": "none"}, "notes_on_the_results": {"notes": ["VASP then ran HSE06 on two of the defect's structures and on the perfect cell, with the atoms held. Those are the states that were stable in r²SCAN or might become so, and the hybrid hasn't tested any other charge. The valence-band top is the perfect cell's highest level, moved by r²SCAN's step from its k-point to the true top, and the gap of 1.7 eV is HSE06's by our DFT code.", "A carrier that is widely spread in r²SCAN isn't shown to be localised in the hybrid. In so small a cell its exchange with itself and the size correction then make its level too deep, so that isn't settled. In our tests such acceptors came out 0.15 to 0.35 eV deeper than measured.", "As the Fermi level rises through the gap, the defect's charge goes from 0 to −1. (0/−1) isn't settled, and came out 0.12 eV above the valence-band top and 1.55 eV below the conduction-band bottom. No positive state was found to be stable in the gap.", "Counting from the valence-band top, the study from r²SCAN's energies, in the same gap, has (0/−1) not settled.", "At a charge of −1, it has 6 S at 2.58 to 2.71 Å, where In had 6 S at 2.59 to 2.69 Å. At a charge of 0, with one unpaired electron and 67% of the atoms' spin on three Cu and three S, it has 6 S at 2.57 to 2.69 Å, where In had 6 S at 2.59 to 2.69 Å.", "At a charge of 0 the structure wasn't relaxed in the hybrid, and may spread the hole too far in so polar a crystal, so its level may be deeper."], "on_the_method": {"known_error": "Only two deep acceptors' levels were checked, which were 0.06 and 0.13 eV deeper than measured."}}, "run_times": {"this_property": ["Our DFT code, r²SCAN single point (12 atoms, 36 k-points): 11 s on 4 vCPUs (Intel Xeon).", "Our DFT code, HSE06 single point with band energies (12 atoms, 70 k-points, bands at 1 k-point): 97 s on 16 vCPUs (AMD EPYC).", "Our DFT code, r²SCAN single point with band energies (12 atoms, 72 k-points, bands at 4 k-points): 20 s on 4 vCPUs (Intel Xeon).", "Our DFT code, r²SCAN DFPT Γ-point phonons, permittivity and Born charges with their ground state (12 atoms, 80 k-points, further k-points of its own for the field's response): 91 s on 16 vCPUs (Intel Xeon).", "pydefect, finite-size charge corrections, 17 runs: 2 to 3 s each on 4 vCPUs, summing to 38 s.", "Its runs, timed or not, include those on the perfect crystal, and the semilocal search for the defect's structures."]}}